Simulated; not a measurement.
{"formula": "FeGe2O4", "space_group": "Imma", "property": "phonon spectrum", "method": {"name": "harmonic phonons by finite displacements in r²SCAN+U", "program": "Our DFT code for the forces and phonopy 4.13 for the dynamical matrices, with our own scripts for the force constants, their interpolation and the sums", "known_error": "In our tests of r²SCAN, 11 of 136 crystals with a measured structure had an imaginary mode, and in 7 crystals whose lowest mode was at 20i to 73i cm⁻¹, VASP's lay within 9 cm⁻¹ of it. Those tests had phonopy's usual interpolation, and not this one, which hasn't been tested against measurement. It's least sure for the softest sound waves, which it can make too stiff or too soft, above all in layers, chains or molecules."}, "notes": ["The force constants are from frozen waves at 5 distinct wavevectors, on a superlattice that is at least 11 Å across.", "The LO–TO splitting is from Born charges and ε∞ found by perturbation theory in our DFT code with PBEsol+U, on the crystal as relaxed in PBEsol+U, with a U of 3.5 eV on Fe, so the longitudinal modes and the highest frequency are less sure than the rest.", "The optical frequencies at Γ are without the shift of the longitudinal modes.", "The zone's boundary is listed only where a wave doubles the cell.", "A negative frequency is an imaginary one.", "Wavevectors q are in the reciprocal axes of the conventional cell.", "The remaining notes are on the crystal's structure and ground state.", "In our tests on oxides, the gap in r²SCAN with a U missed measured ones by 0.5 eV on average, and was about as often too wide as too narrow.", "r²SCAN+U can choose the wrong magnetic order, or give one to a crystal that really has none.", "With a U, an order of the d orbitals can distort a crystal far more than it really does."], "caution": "Some of these results are doubtful; see the notes after them.", "values": {"has_imaginary_modes": true, "most_imaginary_frequency_cm-1": -244, "most_imaginary_at": "q = (0, 1/2, 1/2)", "highest_frequency_cm-1": 661, "optical_frequencies_at_gamma_cm-1": [-221, -201, -47, 71, 84, 90, 104, 129, 146, 156, 157, 160, 210, 212, 217, 253, 260, 272, 285, 300, 305, 311, 315, 334, 355, 367, 368, 388, 406, 418, 459, 470, 472, 519, 543, 552, 590, 602, 630], "highest_longitudinal_frequency_at_gamma_cm-1": 661, "frequencies_at_zone_boundary_cm-1": {"q = (0, 1/2, 1/2)": [-244, -170, -170, 34, 37, 72, 88, 96, 112, 120, 142, 144, 161, 170, 182, 190, 223, 243, 247, 252, 258, 265, 286, 292, 315, 340, 348, 352, 376, 401, 406, 413, 433, 455, 496, 514, 520, 535, 588, 600, 620, 640], "q = (0, 0, 1)": [-233, -187, -178, -66, 80, 93, 101, 110, 134, 137, 141, 141, 160, 169, 187, 194, 199, 219, 228, 243, 253, 287, 289, 292, 297, 322, 338, 359, 404, 411, 420, 423, 424, 435, 476, 530, 543, 552, 559, 579, 634, 641], "q = (1/2, 1/2, 0)": [-179, -179, -125, -125, 94, 94, 102, 102, 111, 111, 148, 148, 155, 155, 182, 182, 211, 211, 250, 250, 267, 267, 324, 324, 344, 344, 351, 351, 369, 369, 419, 419, 464, 464, 479, 479, 522, 522, 588, 588, 621, 621], "q = (1/2, 0, 1/2)": [-150, -149, -125, -116, 56, 72, 95, 105, 105, 120, 124, 145, 156, 156, 174, 195, 196, 199, 249, 265, 287, 290, 294, 300, 330, 346, 370, 372, 379, 386, 415, 420, 443, 451, 485, 509, 509, 528, 554, 582, 630, 633]}, "dispersion_cm-1": {"(ζ, 0, 0)": {"ζ = 0": [-221, -74, -47, 0, 0, 0, 72, 90, 104, 129, 146, 156, 157, 160, 210, 212, 216, 217, 260, 265, 272, 285, 300, 311, 311, 315, 334, 355, 367, 368, 388, 418, 459, 470, 472, 516, 519, 543, 552, 590, 602, 630], "ζ = 1/2*": [-144, -106, -25, 32, 63, 93, 93, 97, 98, 130, 141, 142, 144, 151, 186, 193, 200, 209, 231, 256, 270, 287, 298, 300, 310, 327, 337, 368, 389, 392, 398, 433, 440, 448, 493, 503, 525, 548, 555, 582, 610, 633], "ζ = 1": [-233, -187, -178, -66, 80, 93, 101, 110, 134, 137, 141, 141, 160, 169, 187, 194, 199, 219, 228, 243, 253, 287, 289, 292, 297, 322, 338, 359, 404, 411, 420, 423, 424, 435, 476, 530, 543, 552, 559, 579, 634, 641]}, "(0, ζ, 0)": {"ζ = 0": [-221, -201, -47, 0, 0, 0, 71, 84, 90, 115, 129, 151, 156, 157, 160, 210, 212, 253, 260, 272, 285, 300, 305, 311, 315, 334, 355, 367, 368, 388, 406, 418, 459, 470, 472, 496, 519, 543, 572, 590, 602, 630], "ζ = 1/2*": [-216, -169, -153, -7, 77, 94, 113, 115, 120, 124, 136, 137, 143, 160, 198, 202, 215, 222, 226, 238, 259, 279, 289, 301, 315, 330, 337, 337, 375, 394, 410, 410, 434, 483, 494, 514, 516, 545, 582, 595, 621, 633], "ζ = 1": [-233, -187, -178, -66, 80, 93, 101, 110, 134, 137, 141, 141, 160, 169, 187, 194, 199, 219, 228, 243, 253, 287, 289, 292, 297, 322, 338, 359, 404, 411, 420, 423, 424, 435, 476, 530, 543, 552, 559, 579, 634, 641]}, "(0, 0, ζ)": {"ζ = 0": [-221, -201, 0, 0, 0, 71, 84, 90, 104, 128, 129, 146, 156, 157, 167, 212, 217, 253, 260, 272, 284, 300, 305, 311, 315, 315, 334, 355, 367, 368, 388, 406, 418, 459, 472, 498, 534, 543, 552, 590, 630, 661], "ζ = 1/2*": [-222, -163, -12, 40, 65, 75, 102, 110, 112, 118, 131, 144, 152, 165, 180, 191, 202, 229, 235, 238, 268, 287, 292, 299, 309, 321, 328, 356, 370, 388, 412, 413, 429, 441, 490, 523, 527, 551, 551, 588, 633, 650], "ζ = 1": [-233, -187, -178, -66, 80, 93, 101, 110, 134, 137, 141, 141, 160, 169, 187, 194, 199, 219, 228, 243, 253, 287, 289, 292, 297, 322, 338, 359, 404, 411, 420, 423, 424, 435, 476, 530, 543, 552, 559, 579, 634, 641]}}, "density_of_states": {"bin_width_cm-1": 40, "percent_of_modes": [1, 3, 10, 9, 8, 6, 6, 7, 7, 7, 6, 4, 5, 5, 4, 4, 0], "percent_imaginary": 8.3}, "mean_frequency_cm-1": null, "zero_point_energy_meV_per_atom": null, "vibrational_entropy_J_per_K_mol_atoms": null, "isochoric_heat_capacity_J_per_K_mol_atoms": null}, "structure": {"cell": {"a": 5.988, "b": 5.997, "c": 9.229}, "sites": [["Fe", "4e", 0, 0.25, 0.6431], ["Ge", "4a", 0, 0, 0], ["Ge", "4c", 0.25, 0.25, 0.25], ["O", "8h", 0, 0.0131, 0.7996], ["O", "8i", 0.2192, 0.25, 0.0003]], "relaxed_in": "r²SCAN+U (U = 2.5 eV on Fe)", "starting_structure": "a calculated one from the Open Quantum Materials Database"}, "ground_state": {"method": "r²SCAN+U", "program": "our DFT code", "energy_above_hull_meV_per_atom": 397, "magnetic_order": "antiferromagnetic"}, "notes_on_the_results": {"notes": ["For the interpolation, each force constant, apart from the dipoles' part, which is summed by Ewald's method, is shared among its pair's periodic images, with weights that fall as the seventh power of their distance, and the shares are then adjusted to meet Born and Huang's conditions of rotational invariance and zero stress. That leaves the modes at the superlattice's own wavevectors as they were calculated.", "There are imaginary modes at 5 of the 5 wavevectors that were calculated. The lowest calculated mode is 244i cm⁻¹ at q = (0, 1/2, 1/2). It has 80% of its kinetic energy on O and 20% on Ge. O moves furthest. So the crystal would distort at 0 K, unless zero-point motion prevents it. Heat can make such a structure stable, which harmonic phonons can't show.", "The sums over the modes don't count as values, since they need every mode to be real. With every imaginary mode, which is 8.3% of all, taken as a real one of the same size, the sums over the zone give a mean frequency of 296 cm⁻¹, a zero-point energy of 55.0 meV per atom, and at 298 K an entropy of 23.4 and a heat capacity of 20.5 J/(K·mol of atoms).", "The forces are those of its calculated antiferromagnetic order at 0 K.", "Its d or f orbitals are ordered, and how its modes split depends on which of their states the search found.", "The dispersion's lines are in the reciprocal axes of the conventional cell, and run from Γ up to the wave that doubles the primitive cell. A point with * is interpolated, which is least sure for the lowest branches, and can make a real mode imaginary, or an imaginary one real. At ζ = 0 the longitudinal modes have their shift for that direction.", "The remaining notes are on the crystal's structure and ground state.", "The crystal's relaxation began in space group I4_1/amd with 14 atoms in the primitive cell, and didn't keep that symmetry.", "Against the structure on which the magnetic orders were first compared, the lowest one's relaxation shifts atoms by up to 0.26 Å."]}, "run_times": {"this_property": ["Our DFT code, r²SCAN+U single point, 65 runs (spin-polarised): from 56 s (28 atoms, 192 k-points) to 9.7 min (56 atoms, 96 k-points) on 16 vCPUs, summing to 5.8 h.", "Our DFT code, PBEsol+U single point, 3 runs (spin-polarised): from 32 s (14 atoms, 245 k-points) to 37 s (28 atoms, 36 k-points) on 4 vCPUs (AMD EPYC), summing to 1.8 min.", "Our DFT code, PBEsol+U single point, 2 runs (28 atoms, spin-polarised): 24 s (120 k-points) and 30 s (128 k-points) on 16 vCPUs (AMD EPYC).", "Our DFT code, PBEsol+U search for the lowest filling of the orbitals (28 atoms, 8 k-points, spin-polarised, light settings): 4.8 min on 4 vCPUs (AMD EPYC).", "Our DFT code, PBEsol+U relaxation (28 atoms, 72 k-points, spin-polarised, 8 steps): 44 s on 16 vCPUs (AMD EPYC).", "Our DFT code, PBEsol+U single point with band energies, 3 runs (14 atoms, 245 k-points, spin-polarised): from 9 s (bands at 33 k-points) to 21 s (bands at 154 k-points) on 16 vCPUs (AMD EPYC), summing to 45 s.", "Our DFT code, PBEsol+U DFPT permittivity and Born charges with their ground state (14 atoms, 128 k-points, further k-points of its own for the field's response, spin-polarised): 89 s on 16 vCPUs (AMD EPYC).", "phonopy, phonon spectrum and thermal properties from given force constants (14 atoms): 21 s on 4 vCPUs (Intel Xeon).", "phonopy, phonon spectrum and thermal properties from given force constants (14 atoms): 38 s on 1 vCPU (Intel Xeon).", "phonopy, phonon density of states from given force constants (14 atoms): 16 s on 1 vCPU (Intel Xeon).", "phonopy, phonon dispersion from given force constants (14 atoms): 1 s on 1 vCPU (Intel Xeon).", "Together these used 94 vCPU-hours."]}}